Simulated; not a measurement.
{"formula": "CeTi2O6", "space_group": "C2/c", "property": "spin–orbit splittings at the band edges", "method": {"name": "r²SCAN with spin–orbit coupling", "program": "dft", "known_error": "In our tests on 11 semiconductors with no atom heavier than tellurium, r²SCAN's split-off energies were typically 5% under the measured ones (in Carrier and Wei, arXiv:cond-mat/0403409), while its gaps are usually too narrow, and its spin splittings have had only one test against measurement (Sakano et al., arXiv:1205.3005)."}, "notes": ["The bands, and so the gap, were made self-consistent with spin–orbit coupling, with no atom moved.", "The crystal has an inversion, which with time reversal keeps every level twofold, so no band's spins are split.", "Coordinates of k are in the reciprocal axes of the conventional cell.", "The remaining notes are on the crystal's structure and ground state.", "A real form can lie above another if it is made at high pressure or temperature. DFT can also misrank two forms, as r²SCAN puts rutile above anatase, and hcp Co above bcc.", "The gap in r²SCAN is typically 20 to 30% too narrow, by our tests."], "caution": "The crystal's structure or ground state is in some doubt; see the notes after the results.", "structure": {"cell": {"a": 10.556, "b": 8.559, "c": 5.164, "beta": 114.81}, "sites": [["Ce", "4e", 0, 0.1873, 0.25], ["Ti", "8f", 0.2283, 0.4188, 0.9386], ["O", "8f", 0.1358, 0.4112, 0.5344], ["O", "8f", 0.1376, 0.0469, 0.6439], ["O", "8f", 0.1389, 0.2548, 0.04]], "relaxed_in": "r²SCAN", "starting_structure": "a calculated one from the Materials Project"}, "values": {"r²SCAN_gap_without_the_coupling_eV": 1.83, "r²SCAN_gap_with_the_coupling_eV": 1.72, "valence_top_at": "near k = (0.48, 0, −0.02)", "conduction_bottom_at": "Γ", "valence_spin_splitting_meV": 0, "valence_spin_splitting_coefficient_α_eV_Å": 0, "conduction_spin_splitting_meV": 0, "conduction_spin_splitting_coefficient_α_eV_Å": 0}, "measured": ["Measured on CeTi2O6 (C2/m): band gap 2.7 eV."], "ground_state": {"method": "r²SCAN", "program": "dft", "energy_above_hull_meV_per_atom": 40, "magnetic_order": "none"}, "notes_on_the_results": {"notes": ["Without the coupling, neither edge is a threefold level that lies clear of the other bands, so no split-off energy is given.", "The remaining notes are on the crystal's structure and ground state.", "Another structure of this formula, one from the Materials Project in space group C2/m, lies 35 meV per atom below the crystal."]}, "run_times": {"this_property": ["r²SCAN+SOC single point with band energies (18 atoms, 45 k-points, with a search for the band edges over many further k-points): 4.4 min on 16 vCPUs (AMD EPYC)."]}}